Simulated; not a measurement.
{"material": "amorphous Si₃₁Ge₂₀Te₄₉", "nominal_atomic_percent": {"Ge": 20.0, "Si": 31.0, "Te": 49.0}, "how_its_cells_were_made": "A learned potential (a NEP) cooled 6 melts of about 100 atoms (starting temperature 1200 K) at 0.7 K/ps, under 0.3 GPa, and another, PET-MAD, annealed them. VASP, in r²SCAN+rVV10 without spin, then relaxed each glass's atoms and volume at 0 K. The melts were cooled under a load, which was chosen to bring six trial glasses near their measured densities. So fast a quench leaves more disorder than a real glass has, and the composition may really crystallise or unmix.", "cell": "Number 3 of 6. One cell's values scatter about the glass's.", "atoms_in_the_cell": {"Ge": 20, "Si": 31, "Te": 49}, "structure": {"method": "A learned potential's quench, last relaxed in r²SCAN+rVV10 by our DFT code.", "cubic_cell_side_angstrom": 14.594, "positions_angstrom": {"Ge": [[10.03, 2.15, 9.52], [7.63, 7.62, 10.39], [9.42, 9.67, 1.95], [8.41, 7.45, 2.28], [13.5, 8.44, 14.35], [12.29, 7.77, 1.92], [0.54, 0.33, 11.02], [5.63, 4.08, 6.53], [11.38, 9.72, 3.54], [12.01, 12.27, 2.91], [6.29, 6.34, 5.48], [3.13, 3.31, 5.63], [10.71, 13.8, 1.42], [14.05, 3.52, 6.73], [11.66, 2.81, 5.99], [2.7, 5.83, 8.52], [9.5, 13.02, 4.79], [9.72, 12.36, 8.46], [6.38, 6.13, 1.77], [11.07, 0.36, 5.73]], "Si": [[5.26, 13.21, 14.27], [5.45, 13.21, 10.57], [2.04, 10.85, 4.73], [2.41, 10.61, 14.32], [3.93, 13.39, 12.33], [12.94, 5.94, 3.5], [0.57, 4.98, 3.51], [1.82, 11.9, 8.39], [9.04, 12.44, 0.44], [1.15, 11.17, 1.62], [12.05, 2.21, 13.42], [14.4, 5.92, 6.74], [13.66, 2.28, 11.57], [12.54, 10.66, 14.13], [7.54, 13.71, 13.79], [6.21, 2.36, 0.58], [10.1, 10.43, 10.14], [4.06, 11.98, 7.54], [0.6, 3.31, 0.09], [5.34, 13.9, 7.13], [9.53, 9.57, 12.34], [8.21, 1.26, 0.04], [12.07, 0.06, 14.25], [2.2, 11.83, 12.32], [5.7, 6.53, 9.48], [0.25, 13.03, 12.41], [14.23, 13.89, 14.5], [12.93, 11.75, 12.07], [13.64, 11.99, 1.15], [10.39, 7.37, 12.67], [10.18, 10.51, 14.37]], "Te": [[10.28, 6.41, 0.62], [7.06, 9.23, 12.38], [7.71, 11.6, 2.46], [0.42, 10.72, 6.64], [7.42, 2.16, 6.04], [0.42, 2.61, 4.38], [11.28, 13.68, 12.03], [1.97, 6.16, 5.33], [7.85, 13.42, 11.31], [9.21, 1.1, 2.37], [12.64, 10.5, 9.9], [1.79, 10.27, 10.35], [6.47, 4.21, 9.03], [9.22, 5.74, 11.2], [4.86, 3.63, 13.46], [8.83, 6.99, 4.82], [6.63, 3.72, 2.69], [2.87, 1.07, 12.07], [4.78, 7.27, 3.47], [5.97, 6.16, 13.82], [4.85, 10.82, 0.54], [13.19, 13.99, 4.53], [12.44, 3.48, 9.73], [9.04, 8.81, 8.51], [5.16, 7.85, 7.39], [11.34, 14.54, 8.39], [3.69, 6.58, 10.96], [4.44, 10.64, 5.43], [2.1, 4.82, 1.48], [12.82, 4.0, 0.39], [1.82, 3.02, 8.04], [1.09, 1.01, 1.05], [5.02, 0.67, 9.17], [2.04, 12.91, 3.25], [0.27, 6.84, 8.98], [12.8, 7.02, 12.25], [11.41, 3.9, 3.61], [5.51, 10.98, 9.38], [7.59, 12.6, 6.73], [9.56, 2.67, 12.98], [9.67, 3.83, 7.37], [0.91, 3.92, 12.23], [1.34, 9.09, 3.06], [12.67, 7.33, 5.63], [0.61, 14.11, 8.51], [4.85, 0.38, 1.45], [10.75, 11.15, 6.34], [1.54, 8.25, 13.96], [4.86, 0.73, 5.16]]}}, "density": {"method": "The volume that VASP's r²SCAN+rVV10 gave after the learned potential's quench.", "known_error": "It was about 4% under the measured density in 32 chalcogenide glasses and films.", "g_per_cm3": 4.58}, "thermal_conductivity": {"method": "Calculated by the harmonic theory of Allen and Feldman, in r²SCAN+rVV10 without spin, by our plane-wave PAW DFT code. That relaxed the cell's atoms again at its volume, to 0.003 eV/Å, and found its force constants by perturbation theory, at 300 eV and Γ. They were interpolated to 4×4×4 wavevectors, with the long-ranged forces of the Born charges. A mode's diffusivity sums its couplings to the others by the heat flux, and we gave that sum's delta function a Gaussian's standard deviation of 0.4 meV, which is four spacings of the lower half of the modes. The modes have Bose–Einstein statistics, and the structure is frozen at every temperature. Anharmonicity, the long free paths of sound waves, any electrons' heat and a film's interfaces are left out.", "known_error": "It usually reads low, and it failed its check on changes. For about 35 chalcogenide glasses and films at room temperature, it gave a median of about 0.75 of the measured value, and 0.6 to 1.15 for eight in ten. Most bulk selenides read about 0.7, as did Ge₂Sb₂Te₅, the best-measured film, while one laboratory's films and two Te-rich glasses mostly read high. It followed the changes among bulk Ge–Ga–Se glasses, but among like tellurides it did worse than assuming none. Other temperatures are unchecked, and many such glasses soften or crystallise below 600 K.", "at_300_k_w_per_m_k": 0.145, "along_x_y_and_z_at_300_k_w_per_m_k": [0.168, 0.127, 0.139], "by_temperature_w_per_m_k": {"100 K": 0.13, "150 K": 0.138, "200 K": 0.142, "250 K": 0.144, "300 K": 0.145, "400 K": 0.146, "500 K": 0.147, "600 K": 0.147}}, "dielectric_response": {"method": "Perturbation theory in r²SCAN+rVV10 by our DFT code, on one shifted k-point, with the ions' part from the harmonic modes at Γ. One soft mode can dominate that part in a cell.", "known_error": "These weren't checked against measurements, and defect levels in a quenched cell's gap can inflate them. In 99 chalcogenide cells the electronic constant was a median 6% above that of a method in VASP, and the static one 9%. In this cell, the program warned that the k-points may be too few for this response.", "electronic_dielectric_constant": 12.5, "static_dielectric_constant": 22.4, "mean_born_charges_e": {"Ge": 1.39, "Si": 1.0, "Te": -1.2}}, "run_times": ["r²SCAN+rVV10 relaxation, perturbation theory with a field and Allen–Feldman sums in our DFT code (100 atoms): 933 s on 16 vCPUs (AMD EPYC)."]}